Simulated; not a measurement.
{"property": "core-level binding energies and their shifts (XPS)", "surface": "bare Cu(111)", "species": "SiH3(NiPr2) ((diisopropylamino)silane), adsorbed whole. Its Si is bonded to 2 Cu of the surface; 2 of its H are each bonded to 1 Cu of the surface.", "structure_from": "r²SCAN+rVV10 in our DFT code relaxed it, after a search with a learned potential. It's the lowest structure found in which the adsorbate stays whole, but the search also met a lower product of a reaction. In that functional it lies at -1.21 eV from the clean slab and the free adsorbate.", "series": ["Core levels after adsorption of the monoaminosilanes on bare Cu(111), changing the amino group", "Core levels after adsorption of SiH3(NiPr2) on the close-packed faces of bare metals, changing the metal", "Core levels after adsorption of SiH3(NiPr2) on the metals, nitrides and oxides that meet in selective deposition, changing the surface"], "slab": "The slab was cut from the bulk crystal, with 4 atomic layers. The lowest 2 are held at the bulk's places. Here its cell has 64 Cu, Si, 17 H, 6 C and N in all, on 0.88 nm², which makes 1.14 of the added species per nm².", "definition": "A binding energy is the energy that takes one electron out of that atom's core shell, with the other electrons relaxed and the nuclei held, as in the main line of an X-ray photoelectron spectrum (XPS). It counts from the Fermi level. For a shift from a gas, the clean face's work function is added. A shift is this line less the other, so that a positive one is a higher binding energy. Its initial-state part is the change in the depth of the shell's Kohn–Sham level without a hole, and its final-state part is the rest, which is negative where the hole is better screened. Satellites, multiplets and vibrations are left out.", "method": "Plane-wave PAW DFT in VASP 6.6.1, in r²SCAN, RPBE and PBEsol, all on that one structure, with a cutoff of 450 eV, real-space projectors, Gaussian smearing of 0.15 eV, a shifted 4×4 mesh, and the Coulomb kernel cut off across the vacuum. The PAW files are Cu, Si_GW, H, C and N_GW. Each energy is the difference of two self-consistent total energies, with and without the hole (ΔSCF). The hole is spherical and has no spin, and the rest of the core is frozen. The runs have no spin. The electron goes to the Fermi level. Our own classical correction, for a charge and its mirror image with the calculated dipole, takes out the repulsion of the hole's periodic images. Charges are Bader's, from critic2, and count the hole's own. They're only a rough guide to a shift, since a hole makes its atom's basin swell, and the border between two atoms of one element moves easily. So a species' gain of Bader electrons overstates what the hole draws from the slab, most of all where its atom is bonded to the surface. A bond here is a distance within about 0.4 Å of the sum of two covalent radii.", "scale": "The calculation gives only differences, so each functional is made to match one measured line of each element, which no shift depends on: Si 2p3/2 at 107.1 eV in SiH4 gas (our estimate from the 107.3 eV that Ozaki et al., 2016 give for Si 2p, which we take for the doublet's centre); N 1s at 405.52 eV in NH3 gas (as given by Jana and Herbert, 2023); C 1s at 290.84 eV in CH4 gas (as given by Wang and Chong, 2025); Cu 2p3/2 at 932.7 eV from the Fermi level in copper (as given by the X-Ray Data Booklet).", "known_errors": "Our lab check was on faces of metals, clean and with atoms or small molecules. r²SCAN missed 19 measured shifts of the substrate's own top atoms by 0.07 eV on average, or 20% of their mean size (RPBE by 0.06 eV and PBEsol by 0.06 eV), and by 0.1 at most, and had the right sign in 15 of the 15 of 0.2 eV or more. It missed 34 binding energies by 0.20 eV on average, or 0.05% (RPBE by 0.26 eV and PBEsol by 0.27 eV), and by 0.7 at most. In a change of those from one species or surface to another it missed by 0.29 eV, or 23% of the changes' mean size. That met our own marks. It had no case like this one, with such a species on this sort of substrate, so these values' errors may be larger. On the molecules by which we chose the PAW files, r²SCAN's shifts differed on average from those of all-electron PySCF, whose whole core relaxes, by 0.18 eV for Si (7%; 6 molecules; 0.11 eV in the final-state part alone), 0.04 eV for N (1%; 8 molecules; 0.02 eV in the final-state part alone), 0.05 eV for C (1%; 10 molecules; 0.03 eV in the final-state part alone) and 0.09 eV for Cu (16%; 3 molecules; 0.10 eV in the final-state part alone). In tests on Al, Cu or Ru, a line moved by 0.02 eV on average and 0.07 at most with the holes twice as far apart, at the same coverage (6 holes, in PBEsol); by 0.01 eV on average and 0.02 at most with a finer k-mesh (6 holes, in PBEsol); by 0.04 eV on average and 0.14 at most with a cutoff of 600 eV and exact projectors (6 holes, in r²SCAN). At the top of a tall species the holes' distance moved one by 0.11 eV. No thicker slab of a metal was tested. No shift of a surface species from a free molecule was checked against measurements, and such a one also has the error of the face's vacuum level. The lines are for this coverage, and include the field of the species in the other cells. In three PBEsol tests outside metals, a quarter of the coverage moved a line by 0.14 to 0.37 eV, or 14 to 27% of the species' change to the vacuum level. A line also depends on its structure: bonds 0.02 Å shorter moved one molecule's Hf 4f by 0.22 eV.", "substrate": {"about": "Its own lines are of a hole in a supercell of 64 atoms of the bulk crystal, at the slab's calculated lattice. The scales' crystals have lattices of their own, so even a pure metal's line can differ a little from the one that sets its scale.", "binding_energy_eV": {"Cu 2p3/2": {"r²SCAN": 932.8, "RPBE": 932.81, "PBEsol": 932.81}}, "clean_face's_work_function_eV": {"r²SCAN": 4.85, "RPBE": 4.61, "PBEsol": 4.92}, "work_function_with_the_species_in_r²SCAN_eV": 3.72}, "lines": [{"line": "Si 2p3/2", "atom": "Si1", "which_is": "Si in SiH3(NiPr2), bonded to 3 H and N, and to 2 Cu of the surface", "atoms_like_it_with_itself": 1, "bond_lengths_ang": {"H": [1.49, 1.66, 1.68], "N": [1.74], "surface Cu": [2.34, 2.37]}, "height_over_the_clean_face's_outermost_heavy_atom_ang": 2.0, "binding_energy_eV": {"r²SCAN": 100.46, "RPBE": 100.47, "PBEsol": 100.44}, "shifts": [{"from": "free SiH3(NiPr2)'s Si bonded to 3 H and N", "eV": {"r²SCAN": -1.1, "RPBE": -1.27, "PBEsol": -1.02}, "initial-state_part_in_r²SCAN_eV": 1.91, "final-state_part_in_r²SCAN_eV": -3.01}], "in_r²SCAN": {"bader_charge_without_and_with_the_hole_e": [2.35, 1.34], "species'_gain_of_bader_electrons_with_the_hole": 0.97, "correction_for_the_hole's_images_already_included_eV": -0.01}}, {"line": "N 1s", "atom": "N2", "which_is": "N in SiH3(NiPr2), bonded to 2 C and Si", "atoms_like_it_with_itself": 1, "bond_lengths_ang": {"C": [1.48, 1.49], "Si": [1.74]}, "height_over_the_clean_face's_outermost_heavy_atom_ang": 2.9, "binding_energy_eV": {"r²SCAN": 398.08, "RPBE": 398.11, "PBEsol": 398.18}, "shifts": [{"from": "free SiH3(NiPr2)'s N bonded to 2 C and Si", "eV": {"r²SCAN": -0.7, "RPBE": -0.88, "PBEsol": -0.7}, "initial-state_part_in_r²SCAN_eV": 1.54, "final-state_part_in_r²SCAN_eV": -2.24}], "in_r²SCAN": {"bader_charge_without_and_with_the_hole_e": [-1.51, -1.32], "species'_gain_of_bader_electrons_with_the_hole": 0.59, "correction_for_the_hole's_images_already_included_eV": -0.08}}, {"line": "C 1s", "atom": "C3", "which_is": "C in SiH3(NiPr2), bonded to H, N and 2 C", "atoms_like_it_with_itself": 2, "bond_lengths_ang": {"H": [1.1], "N": [1.48], "C": [1.52, 1.53]}, "height_over_the_clean_face's_outermost_heavy_atom_ang": 3.2, "doubt": "With a hole in every cell the work function is under 2 eV, so the species probably draws too many electrons. In one such test, putting the holes twice as far apart cut those by 30%, and the line by 0.11 eV.", "binding_energy_eV": {"r²SCAN": 285.68, "RPBE": 285.68, "PBEsol": 285.66}, "shifts": [{"from": "free SiH3(NiPr2)'s C bonded to H, N and 2 C", "eV": {"r²SCAN": -0.82, "RPBE": -0.99, "PBEsol": -0.85}, "initial-state_part_in_r²SCAN_eV": 1.09, "final-state_part_in_r²SCAN_eV": -1.91}], "in_r²SCAN": {"bader_charge_without_and_with_the_hole_e": [0.41, -0.72], "species'_gain_of_bader_electrons_with_the_hole": 0.51, "correction_for_the_hole's_images_already_included_eV": -0.11}}, {"line": "C 1s", "atom": "C4", "which_is": "C in SiH3(NiPr2), bonded to 3 H and C", "atoms_like_it_with_itself": 4, "bond_lengths_ang": {"H": [1.09, 1.09, 1.1], "C": [1.52]}, "height_over_the_clean_face's_outermost_heavy_atom_ang": 3.3, "doubt": "With a hole in every cell the work function is under 2 eV, so the species probably draws too many electrons. In one such test, putting the holes twice as far apart cut those by 30%, and the line by 0.11 eV.", "binding_energy_eV": {"r²SCAN": 284.58, "RPBE": 284.61, "PBEsol": 284.51}, "shifts": [{"from": "free SiH3(NiPr2)'s C bonded to 3 H and C", "eV": {"r²SCAN": -0.87, "RPBE": -1.04, "PBEsol": -0.9}, "initial-state_part_in_r²SCAN_eV": 1.03, "final-state_part_in_r²SCAN_eV": -1.9}], "in_r²SCAN": {"bader_charge_without_and_with_the_hole_e": [0.02, -1.11], "species'_gain_of_bader_electrons_with_the_hole": 0.45, "range_of_the_like_atoms'_initial-state_shifts_from_this_one_eV": [-0.02, 0.12], "correction_for_the_hole's_images_already_included_eV": -0.11}}, {"line": "Cu 2p3/2", "atom": "Cu5", "which_is": "surface Cu bonded to H and 9 Cu, and to Si of the species", "atoms_like_it_with_itself": 2, "bond_lengths_ang": {"H": [1.62], "Cu": "2.51 to 2.58", "species Si": [2.37]}, "height_over_the_clean_face's_outermost_heavy_atom_ang": 0.1, "binding_energy_eV": {"r²SCAN": 933.31, "RPBE": 933.31, "PBEsol": 933.32}, "shifts": [{"from": "the substrate's own line", "eV": {"r²SCAN": 0.51, "RPBE": 0.5, "PBEsol": 0.51}, "initial-state_part_in_r²SCAN_eV": 0.71, "final-state_part_in_r²SCAN_eV": -0.2}], "in_r²SCAN": {"bader_charge_without_and_with_the_hole_e": [-0.01, 0.5], "range_of_the_like_atoms'_initial-state_shifts_from_this_one_eV": [0.0, 0.11], "correction_for_the_hole's_images_already_included_eV": 0.0}}], "agreement_of_the_functionals": {"shifts_whose_sign_they_agree_on": 5, "shifts_whose_sign_they_disagree_on": 0, "their_mean_span": "0.15 eV, or 19% of the shifts' mean size"}, "clean_face's_top_atoms'_binding_energies_in_r²SCAN_eV": ["Cu bonded to 9 Cu, 0.0 Å deep: 932.48", "Cu bonded to 12 Cu, 2.0 Å deep: 932.77"], "structure": {"about": "In Å, with z along the outward normal. The atoms with lines are numbered, and the rest of the species and the slab's nearest atoms follow.", "cell_ang": [[10.07, 0.0, 0.0], [-5.035, 8.721, 0.0], [0.0, 0.0, 22.0]], "atoms": ["Si1 0.00 0.00 0.00", "N2 1.26 -0.83 0.87", "C3 1.12 -2.28 1.16", "C4 2.46 -3.00 1.25", "Cu5 0.58 1.19 -1.96", "H -0.91 -1.35 -0.41", "H 0.80 1.41 -0.37", "H -1.05 0.63 0.86", "C 0.25 -2.54 2.38", "C 2.12 -0.09 1.83", "C 3.39 0.42 1.16", "C 1.39 1.03 2.56", "H 0.70 -2.13 3.29", "H -0.74 -2.10 2.26", "H 0.12 -3.62 2.54", "H 0.60 -2.70 0.28", "H 3.02 -2.73 2.15", "H 3.08 -2.76 0.38", "H 2.29 -4.07 1.27", "H 2.42 -0.82 2.59", "H 3.16 1.19 0.41", "H 3.93 -0.38 0.66", "H 4.06 0.88 1.90", "H 0.49 0.67 3.05", "H 2.05 1.46 3.32", "H 1.11 1.84 1.88", "Cu -0.71 -1.04 -1.98", "Cu -4.45 5.50 -2.07", "Cu -1.94 5.52 -2.04", "Cu 3.12 1.18 -2.06", "Cu 1.84 3.36 -2.04", "Cu -0.66 1.88 -4.05", "Cu -0.70 3.37 -2.05", "Cu 0.58 -0.29 -4.03", "Cu 1.84 1.88 -4.06", "Cu 1.86 -1.03 -2.01", "Cu -1.97 1.19 -2.05", "Cu 3.08 5.51 -2.04", "Cu 4.36 -1.02 -2.05", "Cu 6.83 -1.02 -2.05", "Cu -4.46 1.17 -2.05", "Cu -5.72 3.35 -2.05", "Cu 5.61 -3.19 -2.03", "Cu 0.59 4.06 -4.06", "Cu -1.92 -0.30 -4.06", "Cu -3.20 3.35 -2.05"]}, "run_times": ["the ground state of a slab in VASP, in PBEsol and then RPBE and then r²SCAN (89 atoms): 1,658 s on 16 vCPUs (AMD EPYC).", "a core hole of a slab in VASP, in PBEsol and then RPBE and then r²SCAN, 5 runs (89 atoms): 1,709 to 2,877 s each on 16 vCPUs (AMD EPYC, Intel Xeon)."]}